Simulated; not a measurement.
{"formula": "Pb2PtO6", "space_group": "Pnnm", "property": "elastic stiffness", "method": {"name": "r²SCAN, from the stresses under strains of about 1% with the atoms relaxed, at 0 K", "program": "dft", "known_error": "In our tests of r²SCAN on semiconductors and insulators without moments, the bulk modulus was typically 6% from the measured one (167 crystals), and the shear modulus 4%, mostly too high (57). The strained cells have tetrahedra with Blöchl's correction."}, "notes": ["The constants are the independent ones, in Voigt's notation, with x along a and y in the plane of a and b.", "The first three moduli are a polycrystal's, as Hill's means of Reuss's and Voigt's bounds, and they give the sound speeds and the Debye temperature. The hydrostatic bulk modulus is a single crystal's, in the limit of zero pressure. The minimum conductivity is Cahill's estimate of what vibrations alone would carry in the same solid fully disordered, at high temperature, and isn't the crystal's.", "An elastically stable crystal can still have unstable vibrations.", "The values leave out spin–orbit coupling."], "caution": "Some of these results are doubtful; see the notes after them.", "structure": {"cell": {"a": 4.942, "b": 5.628, "c": 8.975}, "sites": [["Pb", "4e", 0, 0, 0.1898], ["Pt", "2c", 0, 0.5, 0], ["O", "4g", 0.1984, 0.1938, 0], ["O", "8h", 0.2189, 0.6605, 0.1568]], "relaxed_in": "r²SCAN", "starting_structure": "a calculated one from the Alexandria database"}, "values": {"bulk_modulus_GPa": 105, "shear_modulus_GPa": 47.2, "young_modulus_GPa": 123, "poisson_ratio": 0.3, "elastically_stable": true, "elastic_constants_GPa": {"C11": 91.7, "C12": 67.3, "C13": 98.7, "C22": 269, "C23": 91.8, "C33": 217, "C44": 68.2, "C55": 42.5, "C66": 51.5}, "density_g_per_cm3": 9.39, "hydrostatic_bulk_modulus_GPa": 88.4, "bulk_modulus_bounds_GPa": [88.4, 121], "shear_modulus_bounds_GPa": [40.6, 53.8], "universal_anisotropy_index": 2.0, "bulk_over_shear_modulus": 2.22, "young_moduli_along_x_y_z_GPa": [43.9, 217, 109], "linear_compressibilities_along_x_y_z_per_TPa": [10.9, 1.29, -0.92], "longitudinal_sound_speed_km_per_s": 4.23, "transverse_sound_speed_km_per_s": 2.24, "mean_sound_speed_km_per_s": 2.51, "debye_temperature_K": 310, "minimum_lattice_thermal_conductivity_W_per_m_K": 0.84}, "ground_state": {"method": "r²SCAN", "program": "dft", "energy_above_hull_meV_per_atom": 18, "magnetic_order": "none"}, "notes_on_the_results": {"notes": ["The crystal is so anisotropic that its polycrystal's bulk modulus, and what follows from that, is only a rough guide.", "The remaining notes are on the crystal's structure and ground state.", "In r²SCAN, a gap as narrow as this crystal's is often half the real one, or less."]}, "run_times": {"this_property": ["r²SCAN relaxation in a fixed cell for the elastic constants, 3 runs (18 atoms, 1,344 k-points): from 40 s (4 steps) to 71 s (5 steps) on 16 vCPUs, summing to 2.9 min.", "r²SCAN relaxation in a fixed cell for the elastic constants, 3 runs (18 atoms, 1,344 k-points): from 5 s (5 steps) to 7 s (6 steps) on one H100 GPU, summing to 18 s.", "Together these used 46 vCPU-minutes and 18 s of an H100."]}}